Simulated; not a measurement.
{"formula": "AgGeTaO5", "space_group": "C2/c", "property": "phonon spectrum", "method": {"name": "harmonic phonons by finite displacements in r²SCAN", "program": "Our DFT code for the forces and phonopy 4.13 for the interpolation, with our own scripts for the force constants and sums", "known_error": "In our tests of r²SCAN, 11 of 136 crystals with a measured structure had an imaginary mode, and in 7 crystals whose lowest mode was at 20i to 73i cm⁻¹, VASP's lay within 9 cm⁻¹ of it."}, "notes": ["The force constants are from frozen waves at 6 distinct wavevectors, on a superlattice that is at least 11 Å across.", "The LO–TO splitting is from Born charges and ε∞ found by perturbation theory in our DFT code with r²SCAN.", "The zone's boundary is listed only where a wave doubles the cell.", "A negative frequency is an imaginary one.", "Wavevectors q are in the reciprocal axes of the conventional cell. After ≡ comes the shortest equivalent one.", "The values leave out spin–orbit coupling.", "The remaining notes are on the crystal's structure and ground state.", "r²SCAN puts Cu's and Ag's filled d levels too high, so such a compound's gap is typically 0.8 to 1.5 eV too narrow, and can close."], "caution": "Some of these results are doubtful; see the notes after them.", "structure": {"cell": {"a": 6.909, "b": 9.01, "c": 7.466, "beta": 115.14}, "sites": [["Ag", "4e", 0, 0.3285, 0.25], ["Ge", "4e", 0, 0.6841, 0.25], ["Ta", "4a", 0, 0, 0], ["O", "4e", 0, 0.0629, 0.25], ["O", "8f", 0.0953, 0.2036, 0.6129], ["O", "8f", 0.199, 0.4345, 0.9091]], "relaxed_in": "r²SCAN", "starting_structure": "a calculated one from the Open Quantum Materials Database"}, "values": {"has_imaginary_modes": true, "most_imaginary_frequency_cm-1": -16, "most_imaginary_at": "q = (1, 0, 0) ≡ (0, 1, 0)", "highest_frequency_cm-1": 948, "optical_frequencies_at_gamma_cm-1": [18, 32, 40, 49, 89, 89, 99, 101, 125, 132, 133, 152, 167, 208, 212, 222, 226, 231, 232, 248, 266, 300, 308, 308, 331, 356, 365, 373, 388, 415, 416, 436, 446, 477, 485, 509, 689, 703, 710, 737, 744, 749, 849, 905, 942], "frequencies_at_zone_boundary_cm-1": {"q = (1, 0, 0) ≡ (0, 1, 0)": [-16, 33, 39, 53, 75, 78, 81, 93, 107, 111, 132, 134, 155, 160, 169, 180, 187, 194, 199, 212, 241, 246, 261, 292, 294, 296, 323, 328, 354, 372, 402, 403, 405, 460, 460, 461, 464, 482, 498, 697, 713, 733, 733, 750, 841, 854, 912, 938], "q = (1/2, 1/2, 0)": [-7, 36, 43, 52, 61, 73, 84, 90, 92, 99, 110, 121, 150, 151, 174, 180, 182, 198, 205, 215, 251, 254, 263, 264, 280, 286, 303, 352, 368, 377, 391, 406, 416, 422, 423, 478, 478, 492, 508, 697, 714, 716, 735, 746, 837, 866, 898, 948], "q = (0, 0, 1/2)": [32, 32, 52, 52, 72, 72, 85, 85, 105, 105, 133, 133, 144, 144, 169, 169, 195, 195, 223, 223, 248, 248, 282, 282, 295, 295, 330, 330, 356, 356, 390, 390, 409, 409, 448, 448, 481, 481, 690, 690, 696, 696, 745, 745, 851, 851, 924, 924], "q = (1, 0, 1/2) ≡ (0, 1, 1/2)": [33, 33, 61, 61, 74, 74, 99, 99, 122, 122, 135, 135, 162, 162, 173, 173, 185, 185, 210, 210, 260, 260, 277, 277, 284, 284, 344, 344, 364, 364, 378, 378, 425, 425, 456, 456, 477, 477, 661, 661, 716, 716, 740, 740, 848, 848, 922, 922], "q = (1/2, 1/2, 1/2)": [33, 33, 51, 55, 67, 74, 87, 94, 97, 99, 108, 153, 156, 163, 172, 183, 191, 208, 213, 220, 246, 249, 259, 271, 288, 302, 326, 334, 342, 362, 394, 396, 420, 428, 437, 453, 467, 506, 660, 674, 698, 726, 742, 744, 824, 852, 916, 935]}, "dispersion_cm-1": {"(ζ, 0, 0)": {"ζ = 0": [0, 0, 0, 19, 32, 40, 49, 89, 90, 99, 101, 131, 132, 133, 152, 173, 208, 212, 226, 228, 231, 248, 264, 300, 308, 308, 329, 331, 365, 368, 373, 388, 415, 416, 446, 462, 477, 485, 517, 703, 706, 710, 744, 749, 849, 871, 905, 942], "ζ = 1/2*": [-17, 34, 48, 49, 67, 75, 82, 94, 99, 105, 118, 137, 147, 154, 154, 181, 192, 192, 203, 234, 235, 250, 258, 258, 275, 307, 317, 344, 371, 377, 383, 384, 417, 424, 434, 471, 486, 490, 507, 705, 706, 716, 735, 749, 840, 862, 901, 946], "ζ = 7/12*": [-17, 33, 49, 55, 70, 78, 81, 94, 99, 106, 125, 134, 154, 159, 159, 174, 189, 191, 206, 227, 227, 256, 260, 262, 276, 304, 313, 352, 375, 377, 382, 383, 414, 430, 431, 473, 486, 491, 504, 706, 708, 720, 735, 747, 840, 857, 902, 946], "ζ = 1": [-16, 33, 39, 53, 75, 78, 81, 93, 107, 111, 132, 134, 155, 160, 169, 180, 187, 194, 199, 212, 241, 246, 261, 292, 294, 296, 323, 328, 354, 372, 402, 403, 405, 460, 460, 461, 464, 482, 498, 697, 713, 733, 733, 750, 841, 854, 912, 938]}, "(0, ζ, 0)": {"ζ = 0": [0, 0, 0, 18, 32, 40, 49, 89, 89, 101, 101, 125, 133, 133, 152, 167, 210, 212, 222, 231, 232, 238, 266, 269, 300, 308, 331, 347, 356, 373, 387, 415, 416, 436, 443, 446, 477, 485, 509, 689, 710, 737, 744, 749, 837, 852, 905, 942], "ζ = 1/3*": [-26, 18, 36, 44, 51, 56, 64, 86, 94, 101, 111, 123, 125, 144, 161, 169, 202, 203, 221, 229, 229, 251, 264, 268, 307, 310, 322, 335, 366, 367, 384, 406, 416, 446, 447, 449, 475, 486, 507, 689, 710, 737, 742, 746, 842, 848, 910, 942], "ζ = 1/2*": [-18, 22, 34, 45, 60, 71, 86, 87, 93, 107, 109, 128, 129, 151, 169, 170, 192, 197, 219, 225, 231, 255, 266, 268, 310, 312, 316, 328, 362, 376, 379, 403, 412, 450, 453, 455, 472, 486, 505, 690, 711, 736, 737, 748, 844, 848, 913, 941], "ζ = 1": [-16, 33, 39, 53, 75, 78, 81, 93, 107, 111, 132, 134, 155, 160, 169, 180, 187, 194, 199, 212, 241, 246, 261, 292, 294, 296, 323, 328, 354, 372, 402, 403, 405, 460, 460, 461, 464, 482, 498, 697, 713, 733, 733, 750, 841, 854, 912, 938]}, "(0, 0, ζ)": {"ζ = 0": [0, 0, 0, 32, 35, 40, 77, 89, 95, 99, 101, 132, 133, 135, 152, 193, 208, 212, 226, 228, 231, 248, 262, 290, 300, 308, 308, 331, 365, 373, 388, 393, 415, 416, 443, 446, 477, 485, 651, 690, 703, 710, 744, 749, 849, 852, 905, 942], "ζ = 1/4*": [23, 31, 39, 40, 58, 64, 78, 85, 99, 101, 119, 132, 139, 140, 150, 192, 194, 209, 222, 227, 241, 249, 267, 292, 295, 303, 314, 335, 357, 369, 390, 393, 408, 414, 447, 448, 478, 484, 665, 692, 700, 705, 744, 748, 851, 851, 910, 937], "ζ = 1/2": [32, 32, 52, 52, 72, 72, 85, 85, 105, 105, 133, 133, 144, 144, 169, 169, 195, 195, 223, 223, 248, 248, 282, 282, 295, 295, 330, 330, 356, 356, 390, 390, 409, 409, 448, 448, 481, 481, 690, 690, 696, 696, 745, 745, 851, 851, 924, 924]}}, "density_of_states": {"bin_width_cm-1": 50, "percent_of_modes": [6, 12, 9, 10, 7, 8, 6, 7, 7, 6, 1, 0, 1, 2, 8, 0, 3, 2, 4], "percent_imaginary": 0.2}, "mean_frequency_cm-1": null, "zero_point_energy_meV_per_atom": null, "vibrational_entropy_J_per_K_mol_atoms": null, "isochoric_heat_capacity_J_per_K_mol_atoms": null}, "ground_state": {"method": "r²SCAN", "program": "our DFT code", "energy_above_hull_meV_per_atom": 9, "magnetic_order": "none"}, "notes_on_the_results": {"notes": ["There are imaginary modes at 2 of the 6 wavevectors that were calculated. The lowest calculated mode is 16i cm⁻¹ at the zone-boundary point q = (1, 0, 0) ≡ (0, 1, 0). It has 52% of its kinetic energy on Ta and 46% on Ag. Ag moves furthest. So the crystal would probably distort at 0 K, unless zero-point motion prevents it. Heat can make such a structure stable, which harmonic phonons can't show. The interpolation between the waves goes down to 26i cm⁻¹, which may be its own error.", "The optical frequencies at Γ are without the shift of the longitudinal modes, which takes none above the highest.", "The sums over the modes don't count as values, since they need every mode to be real. With every imaginary mode, which is 0.2% of all, taken as a real one of the same size, the sums over the zone give a mean frequency of 347 cm⁻¹, a zero-point energy of 64.5 meV per atom, and at 298 K an entropy of 24.1 and a heat capacity of 19.2 J/(K·mol of atoms). The lowest gap in the spectrum runs from 750 to 817 cm⁻¹.", "The dispersion's lines are in the reciprocal axes of the conventional cell, and run from Γ up to the wave that doubles the primitive cell. A point with * is interpolated, which is least sure for the lowest branches, and can make a real mode imaginary. At ζ = 0 the longitudinal modes have their shift for that direction. A mode with * that lies below the lowest calculated one may be the interpolation's own error. Here the interpolation may well make the lowest modes too soft."]}, "run_times": {"this_property": ["Our DFT code, r²SCAN single point (16 atoms, 96 k-points): 21 s on 4 vCPUs (AMD EPYC).", "Our DFT code, r²SCAN single point, 121 runs: from 7 s (16 atoms, 96 k-points) to 33 s (32 atoms, 48 k-points) on 16 vCPUs (AMD EPYC), summing to 37 min.", "Our DFT code, r²SCAN DFPT permittivity and Born charges with their ground state (16 atoms, 84 k-points, further k-points of its own for the field's response): 21 s on 16 vCPUs (AMD EPYC).", "phonopy, phonon spectrum and thermal properties from given force constants (16 atoms): 6 s on 4 vCPUs (AMD EPYC).", "phonopy, phonon density of states from given force constants (16 atoms): 3 s on 4 vCPUs (AMD EPYC).", "phonopy, phonon dispersion from given force constants (16 atoms): 2 s on 4 vCPUs (AMD EPYC).", "Together these used 9.9 vCPU-hours."]}}